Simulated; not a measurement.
{"formula": "Ba6ZnRu2O12", "space_group": "C2/m", "property": "magnetocrystalline anisotropy and orbital moments", "method": {"name": "r²SCAN with spin–orbit coupling, in the projected form, by second variation", "program": "dft", "known_error": "On insulators with first-row d³ or high-spin d⁵ ions in our tests, it missed the measured anisotropy by up to 0.35 meV per magnetic atom. On eight of those in the DFT code, second variation missed by up to 0.13 meV, which was half of that crystal's measured value, and gave the wrong sign for one with a tiny anisotropy. r²SCAN has no unique form for spins that can tilt. On 60 random magnets with small cells, in the DFT code but with older PAW data and coarser k-meshes, the spin–orbit part in its multicollinear form, which we trust less, differed from the projected form's by a median of 21%, and had the other sign for 6. In the projected form, second variation came within 10% of self-consistent runs for 56 of the 58 of those that had both."}, "notes": ["These values belong to the calculated collinear order, which may well not be the real one, and another order would have others.", "In the calculated order, spins are opposed in all of the Ru–Ru pairs at 4.04 Å and in none at 5.77 Å. The real crystal's pattern can be another.", "With 4d and 5d ions we have set three insulators against measurements, whose sizes are uncertain by a factor of two or three. For SrRu₂O₆ and NaOsO₃ r²SCAN gave the measured easy axis, but a smaller size, by up to about five times, or fifteen with canting left out. For (NH₄)₂ReF₆, with rubidium standing in for its ammonium, it gave about twice the size that a powder's susceptibility suggests, and the other sign.", "The anisotropy is for 0 K, and includes the dipolar energy. We haven't tested the orbital moments against measurements.", "An element's sites are numbered as they come in the structure.", "The remaining notes are on the crystal's structure and ground state.", "r²SCAN can choose the wrong magnetic order, or give one to a crystal that really has none."], "caution": "Some of these results are doubtful; see the notes after them.", "structure": {"cell": {"a": 17.32, "b": 5.772, "c": 7.17, "beta": 113.69}, "sites": [["Ba", "4i", 0.1146, 0, 0.7084], ["Ba", "4i", 0.2102, 0, 0.2874], ["Ba", "4i", 0.4523, 0, 0.7168], ["Zn", "2a", 0, 0, 0], ["Ru", "4i", 0.3319, 0, 0.0011], ["O", "4e", 0.25, 0.25, 0], ["O", "4i", 0.0513, 0, 0.3056], ["O", "4i", 0.2804, 0, 0.6978], ["O", "4i", 0.3807, 0, 0.304], ["O", "8j", 0.0904, 0.2678, 0.9992]], "relaxed_in": "r²SCAN", "starting_structure": "a guess, made by putting other elements into another crystal's structure, and relaxing or resizing it with learned potentials"}, "values": {"anisotropy_constant_MJ_per_m3": 0.043, "anisotropy_energy_meV_per_magnetic_atom": 0.044, "easy_axis": "[1 0 0.11]", "hard_axis": "[0.15 0 1]", "direction_is_clear_of_the_known_error": false, "orbital_moments_μB": {"spins along [1 0 0.11]": {"Ru": -0.01, "O3": 0.008, "O4": 0.008, "O5": 0.003}, "spins along b": {"Ru": -0.008, "O3": 0.008, "O4": 0.008, "O5": 0.003}}}, "ground_state": {"method": "r²SCAN", "program": "dft", "energy_above_hull_meV_per_atom": 0, "magnetic_order": "antiferromagnetic"}, "notes_on_the_results": {"notes": ["Spin–orbit coupling is added to the collinear state by second variation. In r²SCAN the spin moments within atomic spheres are Ru ±1.44, O3 ±0.11, O4 ±0.12, O5 ±0.16 μB. Without spin–orbit coupling, and on a rough k-mesh, the gap is about 1.5 eV.", "The easiest direction comes out as [1 0 0.11]. Spins along b cost 0.044 meV per magnetic atom more, and along [0.15 0 1], the hardest, 0.204. The barrier between the first two is K = 0.043 MJ/m³. K is less than semilocal functionals usually miss by in an insulator, so which direction is easier isn't settled.", "In meV per magnetic atom, the energy along b less that along [1 0 0.11] is made of +0.051 from spin–orbit coupling in second variation and −0.007 from the dipolar fields between the atoms (without a sample's shape). Half the change in each element's spin–orbit energy is Ba −0.031, Zn +0.000, Ru +0.080, O +0.002. That splits what two elements cause together equally between them, and would add up to the first part if second order were exact.", "Orbital moments are means over a site's atoms, projected on orthogonalised (Löwdin) atomic orbitals, in second variation, and positive where parallel to the atom's spin.", "The dipolar part is summed over the spin density of the run without spin–orbit coupling. It leaves out each atom's field on itself, taking an atom to be all the points that lie nearest to it.", "In its projected form, r²SCAN sees the spin density only along the direction that is being tested, so a tilt of the spins away from that direction has no exchange field.", "The finest k-mesh has 256 points, with a smearing of 0.05 eV. The directions are compared by their free energies at that smearing. The PAW data and the cutoff, of 594 eV, are the defaults of the DFT code.", "The remaining notes are on the crystal's structure and ground state.", "Without a U, the gap in r²SCAN of a compound with moments on an open d shell can be several times too narrow.", "The ground state leaves out spin–orbit coupling, which is strong on Ru, and can change or remove the moments, and with them the order and any gap."]}, "run_times": {"this_property": ["r²SCAN single point (21 atoms, 32 k-points, spin-polarised): 39 s on 4 vCPUs (Intel Xeon).", "NumPy and SciPy, dipolar sum over the spin density: 22 s on 4 vCPUs (Intel Xeon).", "r²SCAN single point with force-theorem magnetic anisotropy, continued from the converged state, 2 runs (21 atoms, 32 k-points, spin-polarised): 95 s and 6.0 min (256-point k-mesh for the non-self-consistent bands) on 4 vCPUs (Intel Xeon).", "Together these used 34 vCPU-minutes."]}}